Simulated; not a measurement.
{"property": "core-level binding energies and their shifts (XPS)", "surface": "Mo(110), with half a layer of O in threefold hollows (2×1)", "species": "InMe3 (trimethylindium), after a reaction on the surface. It is split into CH3In (bonded to the surface's Mo) and 2 × CH3 (bonded to the surface's Mo). Within the adsorbate 2 In–C bonds opened.", "structure_from": "r²SCAN+rVV10 in our DFT code relaxed it, after a search with a learned potential. That search was for the whole adsorbate and met this product on the way, so other products may lie lower, and the barrier to it wasn't calculated. In that functional it lies at -2.27 eV from the clean slab and the free adsorbate.", "series": ["Core levels of the products of the adsorption of the compounds MMe3 on Mo(110), with half a layer of O in threefold hollows (2×1), changing the central atom M", "Core levels of the products of the adsorption of InMe3 on metals with adsorbed O, changing the metal, with its usual cover of O", "Core levels of the products of the adsorption of InMe3 on the metals, nitrides and oxides that meet in selective deposition, changing the surface"], "slab": "The slab was cut from the bulk crystal, with 4 atomic layers. The lowest 2 are held at the bulk's places. Here its cell has 64 Mo, 8 O, In, 3 C and 9 H in all, on 1.12 nm², which makes 0.89 of the added species per nm². The pattern of O is borrowed from W(110).", "definition": "A binding energy is the energy that takes one electron out of that atom's core shell, with the other electrons relaxed and the nuclei held, as in the main line of an X-ray photoelectron spectrum (XPS). It counts from the Fermi level. For a shift from a gas, the clean face's work function is added. A shift is this line less the other, so that a positive one is a higher binding energy. Its initial-state part is the change in the depth of the shell's Kohn–Sham level without a hole, and its final-state part is the rest, which is negative where the hole is better screened. Satellites, multiplets and vibrations are left out.", "method": "Plane-wave PAW DFT in VASP 6.6.1, in r²SCAN, RPBE and PBEsol, all on that one structure, with a cutoff of 450 eV, real-space projectors, Gaussian smearing of 0.15 eV, a Γ-centred 3×3 mesh, and the Coulomb kernel cut off across the vacuum. The PAW files are Mo_sv, O, In_d, C and H. Each energy is the difference of two self-consistent total energies, with and without the hole (ΔSCF). The hole is spherical and has no spin, and the rest of the core is frozen. The runs have no spin. The electron goes to the Fermi level. Our own classical correction, for a charge and its mirror image with the calculated dipole, takes out the repulsion of the hole's periodic images. Charges are Bader's, from critic2, and count the hole's own. They're only a rough guide to a shift, since a hole makes its atom's basin swell, and the border between two atoms of one element moves easily. So a species' gain of Bader electrons overstates what the hole draws from the slab, most of all where its atom is bonded to the surface. A bond here is a distance within about 0.4 Å of the sum of two covalent radii.", "scale": "The calculation gives only differences, so each functional is made to match one measured line of each element, which no shift depends on: In 3d5/2 at 443.9 eV from the Fermi level in indium (as given by the X-Ray Data Booklet); C 1s at 290.84 eV in CH4 gas (as given by Wang and Chong, 2025); Mo 3d5/2 at 227.9 eV from the Fermi level in molybdenum (as given by the X-Ray Data Booklet).", "known_errors": "Our lab check was on faces of metals, clean and with atoms or small molecules. r²SCAN missed 19 measured shifts of the substrate's own top atoms by 0.07 eV on average, or 20% of their mean size (RPBE by 0.06 eV and PBEsol by 0.06 eV), and by 0.1 at most, and had the right sign in 15 of the 15 of 0.2 eV or more. It missed 34 binding energies by 0.20 eV on average, or 0.05% (RPBE by 0.26 eV and PBEsol by 0.27 eV), and by 0.7 at most. In a change of those from one species or surface to another it missed by 0.29 eV, or 23% of the changes' mean size. That met our own marks. It had no case like this one, with such a species on this sort of substrate, so these values' errors may be larger. The scale of In is set in a metallic crystal, and carries over to other materials less well. On such scales r²SCAN's binding energies of gases were off from measurements by -0.1 to +0.1 eV for Sn, -1.2 to -0.3 eV for Ti, -1.1 to -0.3 eV for Cr, +0.3 to +0.4 eV for Fe and +0.2 to +0.9 eV for Co (at most 0.3%), and no other element was tested. A distance between such a line and another element's has that error too, and shifts between like compounds should be surer. On the molecules by which we chose the PAW files, r²SCAN's shifts differed on average from those of all-electron PySCF, whose whole core relaxes, by 0.04 eV for In (2%; 3 molecules; 0.08 eV in the final-state part alone), 0.05 eV for C (1%; 10 molecules; 0.03 eV in the final-state part alone) and 0.17 eV for Mo (3%; 4 molecules; 0.04 eV in the final-state part alone). In tests on Al, Cu or Ru, a line moved by 0.02 eV on average and 0.07 at most with the holes twice as far apart, at the same coverage (6 holes, in PBEsol); by 0.01 eV on average and 0.02 at most with a finer k-mesh (6 holes, in PBEsol); by 0.04 eV on average and 0.14 at most with a cutoff of 600 eV and exact projectors (6 holes, in r²SCAN). At the top of a tall species the holes' distance moved one by 0.11 eV. No thicker slab of a metal was tested. No shift of a surface species from a free molecule was checked against measurements, and such a one also has the error of the face's vacuum level. The lines are for this coverage, and include the field of the species in the other cells. In three PBEsol tests outside metals, a quarter of the coverage moved a line by 0.14 to 0.37 eV, or 14 to 27% of the species' change to the vacuum level. A line also depends on its structure: bonds 0.02 Å shorter moved one molecule's Hf 4f by 0.22 eV.", "not_calculated": "The lines of 2 further sorts of atom in or beside the species.", "substrate": {"about": "Its own lines are of a hole in a supercell of 64 atoms of the bulk crystal, at the slab's calculated lattice. The scales' crystals have lattices of their own, so even a pure metal's line can differ a little from the one that sets its scale.", "binding_energy_eV": {"Mo 3d5/2": {"r²SCAN": 227.9, "RPBE": 227.9, "PBEsol": 227.9}}, "clean_face's_work_function_eV": {"r²SCAN": 5.09, "RPBE": 4.9, "PBEsol": 5.16}, "work_function_with_the_species_in_r²SCAN_eV": 4.15}, "lines": [{"line": "In 3d5/2", "atom": "In1", "which_is": "In in CH3In, bonded to C, and to 3 Mo of the surface", "atoms_like_it_with_itself": 1, "bond_lengths_ang": {"C": [2.14], "surface Mo": [2.84, 2.84, 3.06]}, "height_over_the_clean_face's_outermost_heavy_atom_ang": 1.3, "binding_energy_eV": {"r²SCAN": 444.59, "RPBE": 444.55, "PBEsol": 444.51}, "shifts": [{"from": "free InMe3's In bonded to 3 C", "eV": {"r²SCAN": -0.81, "RPBE": -0.95, "PBEsol": -0.84}, "initial-state_part_in_r²SCAN_eV": 2.29, "final-state_part_in_r²SCAN_eV": -3.1}], "in_r²SCAN": {"bader_charge_without_and_with_the_hole_e": [0.76, 0.8], "species'_gain_of_bader_electrons_with_the_hole": 0.97, "correction_for_the_hole's_images_already_included_eV": 0.0}}, {"line": "C 1s", "atom": "C2", "which_is": "C in CH3, bonded to 3 H, and to 3 Mo of the surface", "atoms_like_it_with_itself": 1, "bond_lengths_ang": {"H": [1.1, 1.1, 1.13], "surface Mo": [2.35, 2.5, 2.6]}, "height_over_the_clean_face's_outermost_heavy_atom_ang": 0.7, "binding_energy_eV": {"r²SCAN": 283.96, "RPBE": 284.03, "PBEsol": 284.09}, "shifts": [{"from": "free InMe3's C bonded to 3 H and In", "eV": {"r²SCAN": -0.29, "RPBE": -0.4, "PBEsol": -0.23}, "initial-state_part_in_r²SCAN_eV": 2.37, "final-state_part_in_r²SCAN_eV": -2.66}], "in_r²SCAN": {"bader_charge_without_and_with_the_hole_e": [-0.5, -1.25], "species'_gain_of_bader_electrons_with_the_hole": 0.66, "correction_for_the_hole's_images_already_included_eV": -0.01}}, {"line": "C 1s", "atom": "C3", "which_is": "C in CH3, bonded to 3 H, and to 2 Mo of the surface", "atoms_like_it_with_itself": 1, "bond_lengths_ang": {"H": [1.1, 1.1, 1.1], "surface Mo": [2.26, 2.48]}, "height_over_the_clean_face's_outermost_heavy_atom_ang": 0.9, "binding_energy_eV": {"r²SCAN": 283.46, "RPBE": 283.54, "PBEsol": 283.58}, "shifts": [{"from": "free InMe3's C bonded to 3 H and In", "eV": {"r²SCAN": -0.8, "RPBE": -0.89, "PBEsol": -0.73}, "initial-state_part_in_r²SCAN_eV": 1.76, "final-state_part_in_r²SCAN_eV": -2.56}], "in_r²SCAN": {"bader_charge_without_and_with_the_hole_e": [-0.44, -1.26], "species'_gain_of_bader_electrons_with_the_hole": 0.66, "correction_for_the_hole's_images_already_included_eV": -0.01}}, {"line": "C 1s", "atom": "C4", "which_is": "C in CH3In, bonded to 3 H and In", "atoms_like_it_with_itself": 1, "bond_lengths_ang": {"H": [1.09, 1.09, 1.09], "In": [2.14]}, "height_over_the_clean_face's_outermost_heavy_atom_ang": 3.3, "binding_energy_eV": {"r²SCAN": 284.05, "RPBE": 284.1, "PBEsol": 284.1}, "shifts": [{"from": "free InMe3's C bonded to 3 H and In", "eV": {"r²SCAN": -0.2, "RPBE": -0.32, "PBEsol": -0.22}, "initial-state_part_in_r²SCAN_eV": 1.83, "final-state_part_in_r²SCAN_eV": -2.03}], "in_r²SCAN": {"bader_charge_without_and_with_the_hole_e": [-0.42, -1.2], "species'_gain_of_bader_electrons_with_the_hole": 0.74, "correction_for_the_hole's_images_already_included_eV": -0.15}}, {"line": "Mo 3d5/2", "atom": "Mo5", "which_is": "surface Mo bonded to O and 10 Mo, and to C and In of the species", "atoms_like_it_with_itself": 1, "bond_lengths_ang": {"O": [2.1], "Mo": "2.62 to 3.23", "species C": [2.35], "species In": [3.06]}, "height_over_the_clean_face's_outermost_heavy_atom_ang": -1.1, "binding_energy_eV": {"r²SCAN": 228.08, "RPBE": 228.04, "PBEsol": 228.04}, "shifts": [{"from": "the substrate's own line", "eV": {"r²SCAN": 0.19, "RPBE": 0.15, "PBEsol": 0.15}, "initial-state_part_in_r²SCAN_eV": 0.27, "final-state_part_in_r²SCAN_eV": -0.08}], "in_r²SCAN": {"bader_charge_without_and_with_the_hole_e": [0.53, 0.06], "correction_for_the_hole's_images_already_included_eV": 0.0}}, {"line": "Mo 3d5/2", "atom": "Mo6", "which_is": "surface Mo bonded to H, O and 10 Mo, and to C of the species", "atoms_like_it_with_itself": 1, "bond_lengths_ang": {"H": [2.09], "O": [2.1], "Mo": "2.63 to 3.20", "species C": [2.5]}, "height_over_the_clean_face's_outermost_heavy_atom_ang": -1.2, "binding_energy_eV": {"r²SCAN": 228.05, "RPBE": 228.02, "PBEsol": 228.01}, "shifts": [{"from": "the substrate's own line", "eV": {"r²SCAN": 0.15, "RPBE": 0.12, "PBEsol": 0.12}, "initial-state_part_in_r²SCAN_eV": 0.27, "final-state_part_in_r²SCAN_eV": -0.12}], "in_r²SCAN": {"bader_charge_without_and_with_the_hole_e": [0.45, 0.0], "correction_for_the_hole's_images_already_included_eV": 0.0}}, {"line": "Mo 3d5/2", "atom": "Mo7", "which_is": "surface Mo bonded to O and 10 Mo, and to In of the species", "atoms_like_it_with_itself": 1, "bond_lengths_ang": {"O": [2.06], "Mo": "2.66 to 3.23", "species In": [2.84]}, "height_over_the_clean_face's_outermost_heavy_atom_ang": -1.1, "binding_energy_eV": {"r²SCAN": 228.04, "RPBE": 227.99, "PBEsol": 228.0}, "shifts": [{"from": "the substrate's own line", "eV": {"r²SCAN": 0.14, "RPBE": 0.1, "PBEsol": 0.1}, "initial-state_part_in_r²SCAN_eV": 0.27, "final-state_part_in_r²SCAN_eV": -0.13}], "in_r²SCAN": {"bader_charge_without_and_with_the_hole_e": [0.4, -0.04], "correction_for_the_hole's_images_already_included_eV": 0.0}}, {"line": "Mo 3d5/2", "atom": "Mo8", "which_is": "surface Mo bonded to O and 10 Mo, and to C of the species", "atoms_like_it_with_itself": 1, "bond_lengths_ang": {"O": [2.07], "Mo": "2.56 to 3.24", "species C": [2.26]}, "height_over_the_clean_face's_outermost_heavy_atom_ang": -1.0, "binding_energy_eV": {"r²SCAN": 228.15, "RPBE": 228.1, "PBEsol": 228.09}, "shifts": [{"from": "the substrate's own line", "eV": {"r²SCAN": 0.26, "RPBE": 0.21, "PBEsol": 0.2}, "initial-state_part_in_r²SCAN_eV": 0.32, "final-state_part_in_r²SCAN_eV": -0.06}], "in_r²SCAN": {"bader_charge_without_and_with_the_hole_e": [0.6, 0.14], "correction_for_the_hole's_images_already_included_eV": 0.0}}], "agreement_of_the_functionals": {"shifts_whose_sign_they_agree_on": 7, "shifts_whose_sign_they_disagree_on": 0, "other_shifts_within_0.1_eV_of_zero_in_one_or_more": 1, "their_mean_span": "0.09 eV, or 27% of the shifts' mean size"}, "clean_face's_top_atoms'_binding_energies_in_r²SCAN_eV": ["Mo bonded to 2 O and 10 Mo, 1.1 Å deep: 228.29", "Mo bonded to O and 10 Mo, 1.2 Å deep: 228.05", "Mo bonded to 14 Mo, 3.4 Å deep: 228.01"], "structure": {"about": "In Å, with z along the outward normal. The atoms with lines are numbered, and the rest of the species and the slab's nearest atoms follow.", "cell_ang": [[10.891, 0.0, 0.0], [-3.63, 10.268, 0.0], [0.0, 0.0, 22.0]], "atoms": ["In1 0.00 0.00 0.00", "C2 -0.63 2.83 -0.52", "C3 1.23 -3.10 -0.34", "C4 -0.44 0.24 2.08", "Mo5 0.50 1.90 -2.36", "Mo6 -0.45 4.45 -2.41", "Mo7 1.41 -0.62 -2.38", "Mo8 2.31 -3.33 -2.31", "H 1.67 -2.20 0.11", "H 1.74 -3.97 0.09", "H 0.19 -3.19 -0.01", "H -0.37 -0.72 2.58", "H -1.46 0.62 2.16", "H 0.25 0.95 2.52", "H 0.20 2.69 0.18", "H -0.82 3.93 -0.42", "H -1.54 2.43 -0.06", "O 2.93 0.14 -1.21", "O 3.81 -2.40 -1.23", "O 2.06 2.73 -1.21", "O 1.07 5.31 -1.25", "Mo -0.25 -3.32 -2.32", "O -3.56 2.73 -1.27", "O -1.75 -2.44 -1.24", "O -4.48 5.24 -1.25", "Mo -2.12 1.80 -2.38", "Mo -3.08 4.35 -2.42", "Mo -1.24 -0.80 -2.42", "Mo 2.41 0.54 -4.58", "Mo -1.22 3.11 -4.64", "Mo 1.51 3.11 -4.57", "Mo 0.60 5.69 -4.60", "Mo 1.50 -4.58 -4.62", "Mo 0.61 -2.04 -4.61", "Mo -0.31 0.55 -4.63", "O -2.60 0.14 -1.21", "Mo 3.32 -2.02 -4.57", "Mo 4.26 -0.80 -2.39", "Mo 5.16 -3.35 -2.40", "Mo 3.36 1.78 -2.40", "Mo 2.43 4.34 -2.40"]}, "run_times": ["the ground state of a slab in VASP, in PBEsol and then RPBE and then r²SCAN (85 atoms): 3,260 s on 16 vCPUs (AMD EPYC).", "a core hole of a slab in VASP, in PBEsol and then RPBE and then r²SCAN, 8 runs (85 atoms): 2,244 to 4,038 s each on 16 vCPUs (AMD EPYC, Intel Xeon)."]}